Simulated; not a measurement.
{"formula": "BaAu4Sn6", "space_group": "P-6m2", "property": "Mössbauer parameters", "of": {"nucleus": "119Sn"}, "method": {"name": "r²SCAN", "program": "dft", "known_error": "In our tests its isomer shifts missed 27 measured ones by 0.12 mm/s on average, and its splittings were typically a quarter off, and too large for tin(II)."}, "notes": ["The parameters are for atoms at rest. Velocities are for the γ ray of 23.87 keV. The splitting has the sign of eQVzz, for the excited level's tabulated quadrupole moment Q of −132 mb (Stone, IAEA, INDC(NDS)-0833, 2021). A site's number counts its element's sites in the structure's order.", "The isomer shift is against CaSnO₃ or SnO₂, from the density at the nucleus by a straight line that is fitted to the measured shifts of 27 sites. How well it ranks similar crystals hasn't been tested.", "Spin–orbit coupling is left out, which can move the gradients at and beside Au and Sn. In our tests it moved some heavy elements' by next to nothing, and Bi's in Bi₂Se₃ by over half."], "structure": {"cell": {"a": 8.483, "c": 4.4}, "sites": [["Ba", "1a", 0, 0, 0], ["Au", "1c", "1/3", "2/3", 0], ["Au", "3k", 0.8124, 0.1876, 0.5], ["Sn", "3j", 0.5372, 0.4628, 0], ["Sn", "3k", 0.2001, 0.7999, 0.5]], "relaxed_in": "r²SCAN", "starting_structure": "a calculated one from the Alexandria database"}, "values": {"sites": {"Sn1": {"isomer_shift_mm_per_s": 2.74, "quadrupole_splitting_mm_per_s": -0.35, "Vzz_1e21_V_per_m2": 3.86, "asymmetry": 0.77, "Vzz_axis": "at right angles to c (towards a neighbouring Au)"}, "Sn2": {"isomer_shift_mm_per_s": 2.56, "quadrupole_splitting_mm_per_s": -0.25, "Vzz_1e21_V_per_m2": 2.98, "asymmetry": 0.35, "Vzz_axis": "along c"}}, "mean_isomer_shift_mm_per_s": 2.65}, "ground_state": {"method": "r²SCAN", "program": "dft", "energy_above_hull_meV_per_atom": 112, "magnetic_order": "none"}, "notes_on_the_results": {"notes": ["By Löwdin's projections, Sn1's valence shell holds 1.71 s and 2.56 p electrons, of which the p orbital along the axis of Vzz holds 0.80 electrons, and the two across it 0.88 each on average; Sn2's valence shell holds 1.64 s and 2.57 p electrons, of which the p orbital along the axis of Vzz holds 0.85 electrons, and the two across it 0.86 each on average. These counts move charge from anions to cations, so they compare only between sites with like neighbours, and to about 0.03 electron. In our tests an imbalance of under 0.2 electron followed the gradient poorly. In a few test crystals an s electron was worth about +3.6 mm/s of shift, and a p electron −0.4."]}, "run_times": {"this_property": ["r²SCAN single point with electric field gradients (11 atoms, 960 k-points): 20 s on 16 vCPUs (AMD EPYC).", "r²SCAN single point with electric field gradients (11 atoms, 396 k-points): 40 s on 4 vCPUs (AMD EPYC).", "r²SCAN single point (11 atoms, 396 k-points): 52 s on 4 vCPUs (AMD EPYC).", "Together these used 11 vCPU-minutes."]}}